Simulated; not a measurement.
{"formula": "BiMn2O5", "space_group": "Pbam", "property": "refractive index and optical absorption", "method": {"name": "r²SCAN+U by independent particles, moved to HSE06's gap, without excitons, local fields, phonons or spin–orbit coupling", "program": "dft", "known_error": "We have no test on magnets, and in our tests on 54 other crystals with direct gaps over 1.2 eV, it missed the refractive index measured below the gap by 3% on average."}, "notes": ["In a magnet one shift for all transitions is crude, and those within an ion's own shell, which colour many such crystals, are missing. Its magnetic order, with its orbitals, has less symmetry than the given structure, and so adds to any difference between polarisations. Domains, or warmth, would average that part out. If p, d or f levels of Bi form a band edge, spin–orbit coupling mixes them, which can brighten a weak or forbidden transition, though not one that parity forbids, and can shrink the spread between polarisations.", "Spin–orbit coupling, which is left out, narrows the band gap by an estimated 0.08 eV, and may move the onsets by as much.", "The onsets share the error of HSE06's gap. In our tests on 44 magnetic insulators of 3d metals, HSE06 missed the measured gap, mostly an edge of absorption, by 0.7 eV on average, and was usually too wide.", "The remaining notes are on the crystal's structure and ground state.", "In our tests on oxides, the gap in r²SCAN with a U missed measured ones by 0.5 eV on average, and was about as often too wide as too narrow.", "r²SCAN+U can choose the wrong magnetic order, or give one to a crystal that really has none."], "caution": "The crystal's structure or ground state is in some doubt; see the notes after the results.", "values": {"refractive_index_at_long_wavelengths": 2.53, "electronic_permittivity": 6.39, "refractive_index_at_589_nm": 2.73, "refractive_index_at_589_nm_by_polarisation": {"along a": 2.62, "along b": 2.76, "along c": 2.81}, "birefringence_at_long_wavelengths": 0.154, "birefringence_at_589_nm": 0.189, "abbe_number": null, "onset_of_direct_absorption_at_1_per_μm_eV": 2.73, "onset_above_band_gap_eV": 0.13, "onset_of_direct_absorption_at_10_per_μm_eV": 2.94, "direct_absorption_at_589_nm_per_μm": 0, "efficiency_of_an_ideal_solar_cell_0.5_μm_thick_by_direct_absorption_percent": 8.7}, "structure": {"cell": {"a": 7.562, "b": 8.555, "c": 5.785}, "sites": [["Bi", "4g", 0.158, 0.3348, 0], ["Mn", "4e", 0, 0, 0.259], ["Mn", "4h", 0.0927, 0.6503, 0.5], ["O", "4f", 0, 0.5, 0.2859], ["O", "4g", 0.1543, 0.0561, 0], ["O", "4h", 0.1448, 0.0727, 0.5], ["O", "8i", 0.1128, 0.8004, 0.2531]], "relaxed_in": "r²SCAN+U (U = 1.7 eV on Mn)", "starting_structure": "a measured one from the Crystallography Open Database"}, "ground_state": {"method": "r²SCAN+U", "program": "dft", "energy_above_hull_meV_per_atom": 0, "magnetic_order": "antiferromagnetic"}, "notes_on_the_results": {"notes": ["Every transition is moved up by 0.95 eV, which makes the least direct gap 2.63 eV, as in HSE06. The band gap in HSE06 is 2.60 eV, and without phonons nothing is absorbed between the two.", "The transition across r²SCAN+U's least direct gap is forbidden or nearly so: its Kane energy 2|p|²/m is under 0.01 eV. The first transition at that point whose mean Kane energy is 1 eV or more lies 1.81 eV higher.", "Some polarisation reaches 1 per μm at 2.63 eV, and at 2.79 eV all of them do, a spread of 0.16 eV. By axis, it is first reached at 2.63 eV along a, 2.72 eV along b and 2.79 eV along c. In between, the strongest absorption falls back to 1.6 per μm, at 2.73 eV.", "Up to 10 eV, the mean ε₂, smoothed, has a peak of 7.3 at 5.5 eV.", "The mean index rises by 0.2320 from 656 to 486 nm, for an Abbe number of 7.5, which doesn't count, since the crystal absorbs at or near those wavelengths.", "Sunlight (AM1.5G) offers 5.0 mA/cm² above the band gap of 2.60 eV, of which a film 500 nm thick on a mirror, with no reflection at its front, absorbs 4.1. With only the radiative loss of a perfect absorber with that gap, a film's efficiency would be 8.7%.", "The remaining notes are on the crystal's structure and ground state.", "An atom of Mn has a shortest bond of 1.88 Å, against 1.73 in the starting structure. So it may have ended in a higher spin state than the real crystal's, and then the structure, moments and gap aren't the real one's."]}, "run_times": {"this_property": ["HSE06 single point with band energies (64 atoms, 8 k-points, bands at 4 k-points, spin-polarised): 2.9 min on 32 vCPUs (AMD EPYC).", "r²SCAN+U single point with independent-particle optics, 2 runs (64 atoms, 60 k-points, spin-polarised): 5.0 min (1 k-point for the optics, 166 empty bands) and 1.8 h (250 empty bands) on 16 vCPUs (AMD EPYC).", "Together these used 32 vCPU-hours."]}}